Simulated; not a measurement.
{"formula": "Fe2ZrSi", "space_group": "Fm-3m", "property": "effective masses", "method": {"name": "r²SCAN without spin–orbit coupling or phonons, as the bare bands' conductivity masses, averaged over each edge's carriers at 300 K", "program": "The DFT code and BoltzTraP2 26.3.1", "known_error": "We have no test on the edges of a gap that may lie between d levels, whose masses depend strongly on the functional."}, "notes": ["The distance to the next band is the least at one k-point, among the states within 0.1 eV of the edge.", "The remaining notes are on the crystal's structure and ground state.", "r²SCAN puts the magnetic metals Cr, Fe and Co too low in energy beside many of their compounds, so one that has been made can seem unstable, most of all where that element is among its competing phases.", "In an intermetallic compound, boride, carbide or silicide of a transition metal, the gap in r²SCAN can be too wide as well as too narrow."], "caution": "Some of these results are doubtful; see the notes after them.", "structure": {"cell": {"a": 5.891}, "sites": [["Fe", "8c", 0.25, 0.25, 0.25], ["Zr", "4a", 0, 0, 0], ["Si", "4b", 0.5, 0.5, 0.5]], "relaxed_in": "r²SCAN", "starting_structure": "a calculated one from the Open Quantum Materials Database"}, "values": {"electron_mass_mₑ": 1.7, "electron_density_of_states_mass_mₑ": 7.9, "effective_density_of_conduction_states_at_300_K_per_cm3": 5.6e+20, "conduction_bottom_at": "X", "distance_to_the_next_conduction_band_eV": 0.0, "hole_mass_mₑ": 0.7, "hole_density_of_states_mass_mₑ": 1.5, "effective_density_of_valence_states_at_300_K_per_cm3": 4.5e+19, "valence_top_at": "Γ", "distance_to_the_next_valence_band_eV": 0.0}, "ground_state": {"method": "r²SCAN", "program": "dft", "energy_above_hull_meV_per_atom": 257, "magnetic_order": "none"}, "notes_on_the_results": {"notes": ["Three bands meet at the valence top, to within 5 meV.", "The gap of these bands, 0.78 eV, is well under HSE06's with spin–orbit coupling, 2.07, but HSE06 can overstate the gaps of such compounds, so either may be the nearer."]}, "run_times": {"this_property": ["r²SCAN single point with band energies, 6 runs (4 atoms, 432 k-points): from 5 s (bands at 40 k-points) to 9 s (bands at 245 k-points) on 4 vCPUs, summing to 41 s.", "BoltzTraP2, band interpolation and Boltzmann transport (4 atoms, 5 bands, 493 irreducible k-points): 35 s on 4 vCPUs (Intel Xeon).", "Together these used 5.1 vCPU-minutes."]}}